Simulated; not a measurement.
{"formula": "La6Zn5Sb", "space_group": "Cmmm", "property": "plasma frequency and Fermi velocity", "method": {"name": "r²SCAN", "program": "The DFT code and BoltzTraP2 26.3.1", "known_error": "In our tests on 28 metals, its plasma frequencies missed the measured ones by 13% in the median and were mostly too high, most of all in the magnets Fe and FeSn, at 1.7 and 2.6 times the measured."}, "notes": ["BoltzTraP2 interpolated the bands from 1881 irreducible k-points. The sums over the Fermi surface are at 300 K, without spin–orbit coupling. The plasma frequency is Drude's, unscreened. All electrons are taken to have one mean free path λ, which isn't calculated. Correlations that make electrons heavier are left out."], "structure": {"cell": {"a": 5.351, "b": 16.225, "c": 7.567}, "sites": [["La", "4k", 0, 0, 0.2465], ["La", "8n", 0, 0.3314, 0.2387], ["Zn", "2b", 0.5, 0, 0], ["Zn", "4i", 0, 0.1633, 0], ["Zn", "4j", 0, 0.1816, 0.5], ["Sb", "2c", 0.5, 0, 0.5]], "relaxed_in": "r²SCAN", "starting_structure": "a calculated one from the Alexandria database"}, "values": {"plasma_frequency_eV": 2.28, "rms_fermi_velocity_1e5_m_per_s": 2.53, "resistivity_times_mean_free_path_1e-16_ohm_m2": 28.2, "lowest_plasma_frequency_eV": 2.17, "highest_plasma_frequency_eV": 2.38, "resistivity_times_mean_free_path_along_best_axis_1e-16_ohm_m2": 23.7, "resistivity_times_mean_free_path_along_worst_axis_1e-16_ohm_m2": 31.2}, "ground_state": {"method": "r²SCAN", "program": "dft", "energy_above_hull_meV_per_atom": 53, "magnetic_order": "none"}, "notes_on_the_results": {"notes": ["The plasma frequency is 2.38 eV along a, 2.29 along c and 2.17 along b, with a root mean square of 2.28. On their own k-mesh, these sums have 0.85 states per eV and atom at the Fermi level.", "The resistivity times λ is 23.7 × 10⁻¹⁶ Ω m² along a, 31.1 along c and 31.2 along b, with a harmonic mean of 28.2."]}, "run_times": {"this_property": ["r²SCAN single point with band energies, 9 runs (12 atoms, 144 k-points): from 15 s (bands at 50 k-points) to 95 s (bands at 1,881 k-points) on 16 vCPUs, summing to 5.6 min.", "BoltzTraP2, band interpolation and Boltzmann transport, 5 runs (12 atoms, 8 bands): from 6 s (116 irreducible k-points) to 39 s (1,881 irreducible k-points) on 4 vCPUs (AMD EPYC), summing to 64 s.", "Together these used 94 vCPU-minutes."]}}